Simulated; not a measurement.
{"material": "amorphous Hf₇₉Zr₂₁ oxide", "family": "amorphous high-κ oxides", "design": {"base": "Hf", "second": "Zr", "second_percent": 21, "third": null, "third_percent": 0, "fourth": null, "fourth_percent": 0, "nitrogen": 0}, "nominal_atomic_percent": {"Hf": 26.33, "O": 66.67, "Zr": 7.0}, "method": "One cell of this glass, which learned potentials quenched from the melt and DFT then relaxed. One cell's values scatter about the glass's. Springs kept the hot anions from pairing. So fast a quench leaves more disorder than a real glass has, and the composition may really crystallise or unmix. VASP then calculated the cells in r²SCAN+rVV10 at one k-point, without spin. A cell counts as relaxed if no force is over 0.15 eV/Å. A learned potential proposes how the ions follow a strain or a field, and directions in which it slides are pinned. That can leave one cell's modulus a fifth too high. The moduli are Voigt's averages, an upper bound. Neighbours are counted within 1.32 times the cation's usual distance to its three nearest anions, and their means are over the cations. The mean bond length averages each kind of bond's median. The formation energy is from the elements' crystals and molecules, whose runs had their own cutoff and k-meshes, with no correction. The electrons' responses are plain r²SCAN's. The spectrum is of independent electrons on a finer mesh, with the empty bands raised by HSE06's shift. Tauc's line is fitted where α is 30,000 to 200,000 per cm, and no gap is given where it ends well below the cells' lowest transitions. The index is at 633 nm, from ε∞ in a finite field, with that spectrum's dispersion.", "check_against_measurements": {"summary": "Against measurements on dense films and bulk glasses of oxides and oxynitrides, this method's mean error, and its root-mean-square error in a change, were: density 1% low and 5% (45 cases); Young's modulus 18% low and 21% (29 cases); index 1% high and 3% (34 cases); dielectric constant κ 3% low and 37% (76 cases); Tauc gap 13% low and 23% (31 cases, and 1 with no value). Over amorphous materials of all sorts, they were 1% high and 2% for 50 bond lengths, and 1% high and 13% for 53 coordination numbers. No formation energy or thermal conductivity was compared.", "properties": {"density": {"bar": "met", "least_change_taken_as_resolved": "12%"}, "Young's modulus": {"bar": "missed, with an error in a change of 21% (23% among films), against a bar of 11% and 64% for predicting no change", "least_change_taken_as_resolved": "26%"}, "refractive index": {"bar": "missed, with an error in a change of 4.1% among films, against a bar of 3.5% and 19% for predicting no change", "least_change_taken_as_resolved": "7%"}, "dielectric constant κ": {"bar": "missed, with an error in a change of 37% (45% among films), against a bar of 15% and 90% for predicting no change", "least_change_taken_as_resolved": "57%"}, "Tauc gap": {"bar": "missed, with an error in a change of 23%, against a bar of 9% and 39% for predicting no change", "least_change_taken_as_resolved": "26%"}, "mean bond length": {"bar": "missed, with an error in a change of 2.7% among films, against a bar of 2% and 22% for predicting no change", "least_change_taken_as_resolved": "4%"}, "mean coordination number": {"bar": "missed, with an error in a change of 13% (15% among films), against a bar of 10% and 69% for predicting no change", "least_change_taken_as_resolved": "17%"}}}, "atoms_in_the_cell": {"Hf": 26, "O": 66, "Zr": 7}, "density_g_per_cm3": 8.614, "youngs_modulus_gpa": 164.769, "mean_coordination": 6.576, "mean_bond_length_angstrom": 2.115, "formation_energy_ev_per_atom": -3.723, "static_dielectric_constant": 18.895, "refractive_index": 2.108, "tauc_gap_ev": 5.389, "bulk_modulus_gpa": 133.694, "shear_modulus_gpa": 63.637, "electronic_dielectric_constant": 4.311, "hse06_gap_between_levels_at_gamma_ev": 5.056, "failures": [], "structure_from_the_learned_potential": {"cubic_cell_side_angstrom": 10.717, "positions_angstrom": {"Hf": [[6.249, 3.127, 0.116], [10.623, 1.541, 6.885], [0.011, 9.411, 2.72], [1.057, 4.207, 9.446], [4.849, 0.82, 8.902], [2.194, 1.924, 0.819], [7.873, 1.378, 8.542], [3.433, 2.428, 5.623], [0.211, 9.787, 9.963], [5.158, 0.452, 1.394], [7.926, 9.905, 0.24], [8.211, 3.801, 5.848], [3.072, 8.751, 0.122], [6.395, 6.777, 5.665], [9.339, 6.677, 8.334], [6.222, 4.04, 3.223], [2.947, 10.542, 3.685], [9.344, 3.63, 0.934], [2.78, 4.574, 3.173], [0.657, 4.728, 6.207], [9.387, 6.39, 3.726], [8.771, 9.294, 5.692], [5.91, 7.906, 8.611], [4.6, 7.483, 3.106], [0.225, 6.59, 0.812], [5.256, 4.669, 8.017]], "O": [[5.875, 6.069, 3.717], [1.867, 3.541, 4.846], [1.844, 0.151, 10.682], [6.641, 0.666, 10.306], [9.388, 5.373, 6.454], [7.112, 10.402, 4.871], [9.425, 8.236, 7.241], [7.025, 10.349, 2.021], [10.041, 7.853, 9.91], [1.411, 1.025, 5.459], [9.719, 7.685, 2.175], [3.528, 1.263, 2.283], [10.12, 2.954, 5.315], [3.275, 5.003, 8.686], [4.466, 10.105, 10.464], [9.93, 5.218, 2.072], [7.337, 4.266, 1.463], [0.706, 0.179, 8.151], [3.151, 6.481, 3.912], [1.493, 8.233, 6.834], [4.383, 3.562, 4.169], [6.545, 4.791, 6.336], [6.337, 0.502, 7.53], [6.23, 2.105, 2.082], [4.41, 1.901, 10.692], [4.324, 9.567, 2.512], [8.014, 7.551, 4.751], [8.88, 2.761, 7.535], [4.018, 7.305, 1.217], [0.94, 3.193, 7.655], [4.253, 3.492, 6.906], [5.255, 8.28, 4.836], [1.764, 6.292, 10.088], [8.088, 4.865, 4.071], [4.441, 0.844, 4.82], [4.902, 6.615, 7.22], [9.544, 0.015, 3.94], [4.468, 9.523, 7.885], [7.143, 2.576, 4.529], [1.164, 8.555, 0.921], [0.47, 5.873, 4.453], [1.496, 3.081, 2.405], [1.896, 8.814, 3.382], [6.923, 8.436, 10.227], [3.413, 1.126, 7.514], [0.559, 5.775, 8.023], [9.048, 0.342, 6.754], [6.779, 8.583, 6.83], [0.285, 2.706, 10.682], [4.084, 7.387, 9.531], [10.042, 5.127, 10.219], [2.599, 3.666, 10.627], [9.809, 10.138, 1.021], [5.463, 4.845, 10.094], [2.016, 8.823, 9.096], [6.061, 2.701, 8.741], [9.359, 2.281, 2.545], [2.288, 5.928, 6.246], [4.418, 4.546, 1.877], [1.886, 5.67, 1.699], [9.036, 10.655, 9.409], [10.406, 8.383, 4.595], [8.163, 2.731, 10.25], [1.187, 0.472, 2.733], [7.327, 6.415, 8.371], [3.183, 9.534, 5.511]], "Zr": [[5.378, 10.026, 5.961], [0.351, 2.078, 3.696], [3.618, 5.504, 0.148], [2.492, 6.818, 8.119], [1.641, 7.548, 4.986], [2.384, 10.026, 7.351], [7.772, 0.978, 3.433]]}}, "structure_relaxed_by_dft": {"cubic_cell_side_angstrom": 10.689, "positions_angstrom": {"Hf": [[6.227, 3.113, 0.12], [10.606, 1.543, 6.863], [0.012, 9.392, 2.704], [1.069, 4.197, 9.417], [4.827, 0.823, 8.879], [2.202, 1.914, 0.821], [7.852, 1.365, 8.514], [3.422, 2.422, 5.606], [0.207, 9.761, 9.92], [5.157, 0.433, 1.384], [7.918, 9.863, 0.235], [8.191, 3.787, 5.839], [3.05, 8.746, 0.133], [6.393, 6.76, 5.675], [9.308, 6.638, 8.313], [6.204, 4.028, 3.227], [2.934, 10.517, 3.664], [9.311, 3.628, 0.915], [2.765, 4.579, 3.175], [0.656, 4.722, 6.182], [9.364, 6.374, 3.721], [8.754, 9.267, 5.684], [5.865, 7.905, 8.592], [4.624, 7.461, 3.097], [0.214, 6.579, 0.809], [5.239, 4.656, 8.004]], "O": [[5.881, 6.044, 3.723], [1.858, 3.538, 4.84], [1.868, 0.127, 10.656], [6.631, 0.659, 10.281], [9.358, 5.38, 6.421], [7.098, 10.372, 4.848], [9.398, 8.209, 7.232], [7.016, 10.301, 2.011], [9.995, 7.836, 9.888], [1.402, 1.014, 5.427], [9.676, 7.679, 2.171], [3.532, 1.257, 2.278], [10.093, 2.962, 5.302], [3.254, 4.983, 8.669], [4.475, 10.066, 10.428], [9.887, 5.212, 2.062], [7.312, 4.25, 1.461], [0.704, 0.18, 8.132], [3.17, 6.476, 3.91], [1.465, 8.204, 6.822], [4.369, 3.548, 4.164], [6.522, 4.768, 6.326], [6.312, 0.502, 7.502], [6.216, 2.088, 2.083], [4.393, 1.892, 10.669], [4.331, 9.541, 2.512], [7.99, 7.546, 4.732], [8.871, 2.761, 7.527], [3.961, 7.294, 1.237], [0.953, 3.183, 7.627], [4.243, 3.476, 6.891], [5.241, 8.253, 4.839], [1.747, 6.269, 10.064], [8.072, 4.847, 4.07], [4.42, 0.831, 4.808], [4.874, 6.604, 7.213], [9.541, 0.031, 3.935], [4.451, 9.492, 7.86], [7.129, 2.561, 4.524], [1.139, 8.532, 0.917], [0.487, 5.852, 4.42], [1.506, 3.073, 2.401], [1.891, 8.795, 3.348], [6.904, 8.395, 10.2], [3.392, 1.119, 7.493], [0.558, 5.756, 7.998], [9.017, 0.352, 6.741], [6.771, 8.576, 6.818], [0.294, 2.697, 10.66], [4.074, 7.366, 9.528], [10.006, 5.11, 10.177], [2.601, 3.665, 10.615], [9.793, 10.135, 1.01], [5.447, 4.835, 10.075], [2.008, 8.792, 9.07], [6.031, 2.686, 8.72], [9.328, 2.279, 2.523], [2.291, 5.91, 6.223], [4.411, 4.55, 1.893], [1.858, 5.661, 1.709], [9.012, 10.615, 9.374], [10.386, 8.362, 4.589], [8.138, 2.723, 10.21], [1.189, 0.482, 2.688], [7.288, 6.398, 8.311], [3.152, 9.481, 5.481]], "Zr": [[5.374, 10.001, 5.935], [0.339, 2.074, 3.674], [3.61, 5.501, 0.159], [2.485, 6.8, 8.099], [1.655, 7.542, 4.973], [2.379, 9.985, 7.328], [7.754, 0.978, 3.412]]}}, "run_times": ["melt and quench on the learned potential PET-MAD-S 1.6 (with VASP's single points, to correct its pressure), 6 runs (99 to 102 atoms): 3,876 to 9,460 s each on 4 vCPUs (AMD EPYC, Intel Xeon).", "r²SCAN+rVV10 relaxation in VASP, 6 runs (99 to 102 atoms): 251 to 1,698 s each on 16 vCPUs (AMD EPYC, Intel Xeon).", "r²SCAN response to a field in VASP, 4 runs (99 to 102 atoms): 1,055 to 2,051 s each on 16 vCPUs (AMD EPYC, Intel Xeon).", "r²SCAN+rVV10 force constants in VASP, 4 runs (99 to 102 atoms): 820 to 1,633 s each on 16 vCPUs (AMD EPYC, Intel Xeon).", "r²SCAN+rVV10 elastic constants in VASP, 6 runs (99 to 102 atoms): 1,097 to 1,461 s each on 16 vCPUs (AMD EPYC, Intel Xeon).", "HSE06 levels in VASP, 4 runs (99 to 102 atoms): 182 to 304 s each on 16 vCPUs (AMD EPYC, Intel Xeon).", "r²SCAN optical spectrum in VASP, 4 runs (99 to 102 atoms): 573 to 910 s each on 16 vCPUs (AMD EPYC)."]}